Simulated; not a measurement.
{"formula": "CsSbClF3", "space_group": "I-42m", "property": "second-order optical susceptibility", "method": {"name": "r²SCAN perturbation theory to third order, for the electrons at low frequency with the ions held", "program": "The DFT code, with our own scripts for the figures over directions", "known_error": "In our tests on 17 crystals with gaps over 1.5 eV in r²SCAN, a main entry was typically 15% from the one measured with infrared light and at worst 3 times it, in NaNO₂, and small entries were far rougher."}, "notes": ["The response has local fields but no excitons, and keeps r²SCAN's own gap, which is about 4.1 eV on its k-mesh, though a mesh can miss the band edges.", "d is half of χ⁽²⁾, in Voigt's notation with x, y and z along a, b and c. Symmetry, and Kleinman's at low frequency, gives the entries that aren't listed, and all change sign in the inverted crystal.", "A powder's d is Kurtz and Perry's root mean square over orientations, which ignores phase matching. The largest d is a size, without its sign.", "Miller's ratio is the powder's d over the cube of the mean linear susceptibility.", "The values leave out spin–orbit coupling.", "The remaining notes are on the crystal's structure and ground state.", "The gap of a halide in r²SCAN is typically 25 to 35% too narrow, by our tests.", "With spin–orbit coupling a gap in r²SCAN is usually too narrow, so it needn't be nearer the real one than the gap without."], "structure": {"cell": {"a": 9.898, "c": 11.705}, "sites": [["Cs", "4d", 0, 0.5, 0.25], ["Cs", "4e", 0, 0, 0.1964], ["Sb", "8i", 0.2105, 0.2105, 0.459], ["Cl", "8f", 0.2912, 0, 0], ["F", "8i", 0.2209, 0.2209, 0.8148], ["F", "16j", 0.0316, 0.2243, 0.3829]], "relaxed_in": "r²SCAN", "starting_structure": "a measured one from the Crystallography Open Database"}, "values": {"powder_d_pm_per_V": 0.09, "largest_d_with_pump_and_harmonic_polarised_alike_pm_per_V": 0.13, "light_polarised_for_that_d": "at θ = 55° from z and φ = 45° from x", "d_pm_per_V": {"d14": -0.11}, "refractive_indices_for_light_polarised": {"across c": 1.715, "along c": 1.527}, "miller_ratio_pm_per_V": 0.018}, "ground_state": {"method": "r²SCAN", "program": "dft", "energy_above_hull_meV_per_atom": 0, "magnetic_order": "none"}, "run_times": {"this_property": ["r²SCAN DFPT Raman tensors and χ⁽²⁾ with their ground state (24 atoms, 2×2×2 k-mesh, 3×3×3 k-mesh for the density and further k-points of its own for the field's response): 3.2 min on 16 vCPUs (Intel Xeon)."]}}